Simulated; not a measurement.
{"formula": "RbKPb2Cl6", "space_group": "Amm2", "property": "refractive index and optical absorption", "method": {"name": "r²SCAN+rVV10 by independent particles, moved to HSE06's gap, without excitons, local fields, phonons or spin–orbit coupling", "program": "dft", "known_error": "In our tests on 54 crystals with direct gaps over 1.2 eV, it missed the refractive index measured below the gap by 3% on average, while Abbe numbers were about a quarter too high, and absorption near the edge was often only half the measured."}, "notes": ["If p, d or f levels of Pb form a band edge, spin–orbit coupling mixes them, which can shrink the spread between polarisations.", "The onsets share the error of HSE06's gap. In our tests on 56 compounds of Tl, Pb or Bi, HSE06 without spin–orbit coupling missed the measured gap by 0.5 eV on average, and was usually too wide.", "If this is a halide perovskite, its gap with the coupling is far too narrow: in our tests by 0.5 eV with germanium, and in static cubic cells by 1.1 to 2.1 with tin and 1.5 with lead.", "Coordinates of k are in the reciprocal axes of the conventional cell.", "The remaining notes are on the crystal's structure and ground state.", "Without spin–orbit coupling, the gap in r²SCAN+rVV10 of a halide of Tl or Pb is typically about 10% too narrow.", "With spin–orbit coupling a gap in r²SCAN+rVV10 is usually too narrow, so it needn't be nearer the real one than the gap without."], "caution": "Some of these results are doubtful; see the notes after them.", "structure": {"cell": {"a": 5.637, "b": 10.815, "c": 10.854}, "sites": [["Rb", "2a", 0, 0, 0], ["K", "2a", 0, 0, 0.4339], ["Pb", "4e", 0.5, 0.2446, 0.7338], ["Cl", "2b", 0.5, 0, 0.1686], ["Cl", "2b", 0.5, 0, 0.8315], ["Cl", "4d", 0, 0.227, 0.2383], ["Cl", "4e", 0.5, 0.1666, 0.481]], "relaxed_in": "r²SCAN+rVV10", "starting_structure": "a calculated one, made by putting other elements into a structure from the Materials Project or the Crystallography Open Database and relaxing it with the learned potential PET-OMat"}, "values": {"refractive_index_at_long_wavelengths": 1.87, "electronic_permittivity": 3.51, "refractive_index_at_589_nm": 1.95, "refractive_index_at_589_nm_by_polarisation": {"along a": 1.99, "along b": 1.93, "along c": 1.93}, "birefringence_at_long_wavelengths": 0.039, "birefringence_at_589_nm": 0.057, "abbe_number": 15, "onset_of_direct_absorption_at_1_per_μm_eV": 3.35, "onset_above_band_gap_eV": 0.05, "onset_of_direct_absorption_at_10_per_μm_eV": 4.0, "direct_absorption_at_589_nm_per_μm": 0, "efficiency_of_an_ideal_solar_cell_0.5_μm_thick_by_direct_absorption_percent": 1.9}, "ground_state": {"method": "r²SCAN+rVV10", "program": "dft", "energy_above_hull_meV_per_atom": 63, "magnetic_order": "none"}, "notes_on_the_results": {"notes": ["Every transition is moved up by 0.39 eV, which makes the least direct gap 3.29 eV, as in HSE06. That is also its band gap.", "The transition across r²SCAN+rVV10's least direct gap, at the zone-boundary point k = (0.5, 0, 0), is allowed: its Kane energy 2|p|²/m is 3.00 eV, as a mean over polarisations (9.0 along a, 0.00 along b and 0.00 along c).", "Some polarisation reaches 1 per μm at 3.30 eV, and at 3.57 eV all of them do, a spread of 0.27 eV. By axis, it is first reached at 3.30 eV along a, 3.55 eV along b and 3.57 eV along c.", "Up to 10 eV, the mean ε₂, smoothed by 0.1 eV, has peaks of 2.9 at 4.7 eV and 4.3 at 6.1 eV.", "Spin–orbit coupling, which is left out, narrows the least direct gap by 1.05 eV, and may move the onsets by as much. The Abbe number would be lower, with the edge so near to blue light. A solar cell's efficiency could be far from this one."]}, "run_times": {"this_property": ["HSE06 single point with band energies (10 atoms, 36 k-points, bands at 2 k-points): 13 s on 16 vCPUs (AMD EPYC).", "r²SCAN+rVV10 single point with independent-particle optics (10 atoms, 48 k-points, 12-point k-mesh for the optics, 102 bands, k·p interpolation between the k-points): 53 s on 4 vCPUs (Intel Xeon).", "r²SCAN+rVV10 single point with independent-particle optics (10 atoms, 48 k-points, 1 k-point for the optics, 24 empty bands): 35 s on 4 vCPUs (Intel Xeon).", "Together these used 9.3 vCPU-minutes."]}}